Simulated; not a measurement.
{"formula": "Ca2MgPt2Sn3", "space_group": "Cm", "property": "plasma frequency and Fermi velocity", "method": {"name": "r²SCAN", "program": "The DFT code and BoltzTraP2 26.3.1", "known_error": "In our tests on 28 metals, its plasma frequencies missed the measured ones by 13% in the median and were mostly too high, most of all in the magnets Fe and FeSn, at 1.7 and 2.6 times the measured."}, "notes": ["BoltzTraP2 interpolated the bands from 353 irreducible k-points. The sums over the Fermi surface are at 300 K, without spin–orbit coupling. The plasma frequency is Drude's, unscreened. All electrons are taken to have one mean free path λ, which isn't calculated. Correlations that make electrons heavier are left out."], "structure": {"cell": {"a": 10.783, "b": 4.403, "c": 7.581, "beta": 90.96}, "sites": [["Ca", "2a", 0, 0, 0], ["Ca", "2a", 0.1351, 0, 0.4961], ["Mg", "2a", 0.4111, 0, 0.2998], ["Pt", "2a", 0.2819, 0, 0.9885], ["Pt", "2a", 0.8567, 0, 0.5016], ["Sn", "2a", 0.4291, 0, 0.6949], ["Sn", "2a", 0.7085, 0, 0.794], ["Sn", "2a", 0.7131, 0, 0.2002]], "relaxed_in": "r²SCAN", "starting_structure": "a calculated one from the Open Quantum Materials Database"}, "values": {"plasma_frequency_eV": 3.81, "rms_fermi_velocity_1e5_m_per_s": 5.73, "resistivity_times_mean_free_path_1e-16_ohm_m2": 21.7, "lowest_plasma_frequency_eV": 3.31, "highest_plasma_frequency_eV": 4.57, "resistivity_times_mean_free_path_along_best_axis_1e-16_ohm_m2": 15.6, "resistivity_times_mean_free_path_along_worst_axis_1e-16_ohm_m2": 30.7}, "ground_state": {"method": "r²SCAN", "program": "dft", "energy_above_hull_meV_per_atom": 12, "magnetic_order": "none"}, "notes_on_the_results": {"notes": ["The plasma frequency is 4.57 eV along b, 3.40 at 5° from the normal to the bc plane and 3.31 at 5° from c, with a root mean square of 3.81. On their own k-mesh, these sums have 0.38 states per eV and atom at the Fermi level.", "The resistivity times λ is 15.6 × 10⁻¹⁶ Ω m² along b, 24.2 at 7° from a and 30.7 at 7° from the normal to the ab plane, with a harmonic mean of 21.7."]}, "run_times": {"this_property": ["r²SCAN single point with band energies, 3 runs (8 atoms, 240 k-points): from 12 s (bands at 353 k-points) to 22 s (bands at 320 k-points) on 16 vCPUs (AMD EPYC), summing to 50 s.", "BoltzTraP2, band interpolation and Boltzmann transport, 2 runs (8 atoms, 3 bands): 7 s (124 irreducible k-points) and 7 s (353 irreducible k-points) on 4 vCPUs (AMD EPYC).", "Together these used 14 vCPU-minutes."]}}